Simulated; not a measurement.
{"defect": "interstitial O", "place": "2.7 Å into the amorphous In₃GaZn₂O₈ from interface 1, amorphous In₃GaZn₂O₈ under amorphous Al₂O₃", "stack": "amorphous Al₂O₃ on amorphous In₃GaZn₂O₈", "series": ["interstitial O in a stack of amorphous Al₂O₃ on amorphous In₃GaZn₂O₈, by its depth at interface 1, amorphous In₃GaZn₂O₈ under amorphous Al₂O₃"], "model": "The clean cell has 270 atoms and is 11.0 × 11.0 Å in the plane. It repeats 15 Å of amorphous In₃GaZn₂O₈ and 12 Å of amorphous Al₂O₃, with no vacuum. The periodic stack has 15 Å of amorphous In₃GaZn₂O₈ and 12 Å of amorphous Al₂O₃, with two abrupt interfaces and no hydrogen. Both glasses were melted and quenched together, with walls to keep their cations from mixing, on the learned potential NEP89, and then annealed on the learned potential PET-MAD, while a restraint kept the layers from polarising along the normal. This one was chosen from 8 that r²SCAN relaxed, by their energies, gaps, built-in fields and odd coordinations. It was quenched as InGaZnO₄, and In then replaced half of the Ga, evenly in depth and on the sites with more neighbours. r²SCAN aged it by keeping whichever of 882 local disturbances lowered it, and relaxed its atoms and its period at a fixed area. The glass rearranged on that replacement, with atoms moving by up to 2.1 Å, so a site may have other neighbours than in the InGaZnO₄ stack. It is one model of many possible local structures.", "method": "Plane-wave PAW DFT in our DFT code, with waves that fade out about a cutoff of 510 eV and end at 561, the one k-point (¼, ¼, ¼) and 0.01 eV of Gaussian smearing. The meta-GGA r²SCAN and the screened hybrid HSE06 each relaxed all the atoms, at a fixed lattice. The learned potential PET-MAD, which knows no charge, relaxed 78 starts near this site and proposed 32 forms. Rough neutral single points, and then the relaxed states' orbitals, suggested which charges could be stable with the Fermi level between about -0.1 and 2.5 eV on HSE06's scale below. No charge past ±4 was tried, nor past ±2 in a cell that differs from the clean one only by an O atom or an added H. r²SCAN relaxed the likeliest forms, and some that were built by rule, with the charge +2, +1, 0, −1 or −2. In each charge that it held, it also relaxed any new form among the lowest two that another learned potential found from those forms and 32 or more distortions. That search had two rounds, whose starts and forms are counted together, repeats included. The second had more and other distortions, and handed up to twice as many forms to r²SCAN. In the end, in the model of the images, one Gaussian and its dipole were replaced, unless that gave a lower energy, by three Gaussian charges of either sign, at the defect's centre and 4 Å above and below it, which add up to its own and are fitted to the far atoms' potential. The forms were then ranked again. HSE06 relaxed the lowest of them and further starts, with the charge +2, +1, 0, −1 or −2. Each charge's lowest state was then solved again, in every functional, with a free spin and a search for lower electronic states. A charge counts only if it stays at the defect. Its periodic images are removed by this study's own solution of Komsa and Pasquarello's model, with a Gaussian charge and a fitted dipole between layers of calculated permittivity, lined up at the far atoms. As a check, HSE06 relaxed each state again in a cell of twice the area, without that search. A layer's band edges are calculated apart, in the same functional on a k-mesh, and lined up by the potential at its inner atoms. They are the bulk material's, and lack a thin layer's confinement, though a monolayer's are those of the lone sheet. A crystal's have r²SCAN's shift from spin–orbit coupling, which nothing else has, and a glass's lie in the tails of its bands. No energy has vibrations or temperature.", "known_errors": "Against 10 measured levels of dangling bonds at Si and SiC under SiO₂, HSE06 was 0.58 eV off on average (28% of the gap). That failed our check, as it did no better between like cases than predicting no change. On Si its +1/0 levels were on average 0.31 eV too low (28%), and its 0/−1 levels 0.13 eV too high (12%). On SiC those of a C adatom over a second-layer C, which may not be the measured centre, were 2.01 eV too high (62%). Against 46 measured levels of main-group defects in bulk crystals, placed in the middle of such stacks' channels, HSE06 gave a value for 43, and was 0.13 eV off on average (7% of the gap). That missed our marks, but beat predicting no change between like cases. Against 24 measured levels of transition metals placed likewise, HSE06 was 0.18 eV off on average (13% of the gap). That passed our check. Against 9 measured levels in insulators, which are less surely assigned, HSE06 gave a value for 7, and was 0.54 eV off on average (8% of the insulator's calculated gap), mostly too low. That missed our marks, but beat predicting no change between like cases. Against 36 measured valence offsets at insulators, HSE06 was 0.73 eV off on average (36% of their size), mostly too low. That missed our marks, but beat predicting no change between like cases. HSE06's isotropic hyperfine couplings were a median of 22% from 9 measured ones. That missed our marks, but beat predicting no change between like cases. A 4×4 k-mesh moved r²SCAN's formation energies of seven defects by up to 0.03 eV (about 1%) in a stack on Si that is 12 Å wide, and a Si vacancy's by 0.18 eV (about 5%) in one of 11 Å. The search for forms had one round unless the method says two, and it can miss a lower one, above all in a glass. After one round, a harder search put some charge over 0.1 eV lower in r²SCAN in 18 of 70 random defects, by 0.55 eV on average (19% of those formation energies) and up to 1.3. After two, a third round did so in 8 of 50 others, by 0.47 eV on average (23% of those formation energies) and up to 1.0. A state with fewer than two unpaired electrons had our DFT code's light search for lower electronic states, and its standard one lowered none of 180 such states. In 139 defects, VASP's r²SCAN levels on the same structures differed by 0.02 eV on average (0.8% of the first layer's HSE06 gap).", "notes": ["In charge 0 the atoms ended in different forms in HSE06 and r²SCAN, so part of their difference is one of structure.", "In HSE06's charge 0 the added atom has displaced one of the stack's own, which leaves O112 as the interstitial. The place given is that one's, but the near atoms are centred on the added atom.", "In a cell of twice the area, charge 0 relaxed to other bonds, which is part of its change there.", "A level within about 1 eV of an edge of amorphous In₃GaZn₂O₈ may be that of a carrier which the glass traps by itself, beside the defect.", "In charge +1 it lies 1.1 Å into the amorphous In₃GaZn₂O₈ from interface 1, amorphous In₃GaZn₂O₈ under amorphous Al₂O₃.", "In HSE06 the valence band of amorphous Al₂O₃ reaches into the gap of amorphous In₃GaZn₂O₈, to 0.17 eV, so a level or a Fermi level under that lies in that band.", "At a level outside the gap of amorphous In₃GaZn₂O₈, one of the two charges would in time give its carrier to those bands. It stays at the defect here, since this thin cell's gap is wider or its own atoms hold it."], "conventions": "Edges, levels and orbitals count from each functional's own valence edge of amorphous In₃GaZn₂O₈, where that layer comes nearest to the defect. A formation energy has the Fermi level there, and exchanges atoms with O₂ molecules. Atoms keep their numbers in the clean stack. The near atoms' places count from the defect's centre, with z across the layers. Each is at its periodic image nearest that, so a bond may cross the cell's edge. An IAO charge is an atom's charge in our DFT code's intrinsic atomic orbitals. A distortion includes any shift of whole layers against each other, which so small a cell can exaggerate.", "band_edges_eV": {"HSE06": {"amorphous In₃GaZn₂O₈": {"valence": 0.0, "conduction": 2.26}, "amorphous Al₂O₃": {"valence": 0.17, "conduction": 5.6}}, "HISS": {"amorphous In₃GaZn₂O₈": {"valence": 0.0, "conduction": 3.19}, "amorphous Al₂O₃": {"valence": 0.08, "conduction": 6.59}}, "TASK": {"amorphous In₃GaZn₂O₈": {"valence": 0.0, "conduction": 2.07}, "amorphous Al₂O₃": {"valence": 0.05, "conduction": 6.17}}, "r²SCAN": {"amorphous In₃GaZn₂O₈": {"valence": 0.0, "conduction": 1.18}, "amorphous Al₂O₃": {"valence": 0.16, "conduction": 4.53}}}, "lowest held charges as the Fermi level rises through the gap of amorphous In₃GaZn₂O₈": {"HSE06": ["+1", "0", "−2"], "HISS": ["+1", "0", "−2"], "TASK": ["+1", "0", "−2"], "r²SCAN": ["+1", "0", "−2"]}, "charge_transition_levels": [{"charges": "+1/0", "eV": {"HSE06": 1.38, "HISS": 1.85, "TASK": 0.28, "r²SCAN": 0.5}, "against amorphous In₃GaZn₂O₈": {"in the gap": ["HSE06", "HISS", "TASK", "r²SCAN"]}, "in_HSE06": {"both_charges_can_be_the_lowest": true, "mass_weighted_distortion_angstrom_root_u": 17.9, "note": "The two charges differ in their bonds, so the distortion and any relaxation energy include that rebonding, which may have a barrier.", "from the edges of amorphous In₃GaZn₂O₈, eV": {"over_valence": 1.38, "under_conduction": 0.89}, "from the edges of amorphous Al₂O₃, eV": {"over_valence": 1.21, "under_conduction": 4.23}, "eV in a cell of twice the area": 1.52}}, {"charges": "0/−1", "eV": {"HSE06": 2.38, "HISS": 3.12, "TASK": 0.78, "r²SCAN": 1.07}, "against amorphous In₃GaZn₂O₈": {"over the conduction edge": ["HSE06"], "in the gap": ["HISS", "TASK", "r²SCAN"]}, "in_HSE06": {"both_charges_can_be_the_lowest": false, "mass_weighted_distortion_angstrom_root_u": 22.6, "note": "The two charges differ in their bonds, so the distortion and any relaxation energy include that rebonding, which may have a barrier.", "from the edges of amorphous In₃GaZn₂O₈, eV": {"over_valence": 2.38, "under_conduction": -0.12}, "from the edges of amorphous Al₂O₃, eV": {"over_valence": 2.22, "under_conduction": 3.22}, "eV in a cell of twice the area": 2.36}}, {"charges": "0/−2", "eV": {"HSE06": 1.82, "HISS": 2.43, "TASK": 0.5, "r²SCAN": 0.78}, "against amorphous In₃GaZn₂O₈": {"in the gap": ["HSE06", "HISS", "TASK", "r²SCAN"]}, "in_HSE06": {"both_charges_can_be_the_lowest": true, "mass_weighted_distortion_angstrom_root_u": 24.3, "note": "The two charges differ in their bonds, so the distortion and any relaxation energy include that rebonding, which may have a barrier.", "from the edges of amorphous In₃GaZn₂O₈, eV": {"over_valence": 1.82, "under_conduction": 0.44}, "from the edges of amorphous Al₂O₃, eV": {"over_valence": 1.65, "under_conduction": 3.78}, "eV in a cell of twice the area": 1.78}}, {"charges": "−1/−2", "eV": {"HSE06": 1.26, "HISS": 1.74, "TASK": 0.23, "r²SCAN": 0.49}, "against amorphous In₃GaZn₂O₈": {"in the gap": ["HSE06", "HISS", "TASK", "r²SCAN"]}, "in_HSE06": {"both_charges_can_be_the_lowest": false, "mass_weighted_distortion_angstrom_root_u": 14.7, "note": "The two charges differ in their bonds, so the distortion and any relaxation energy include that rebonding, which may have a barrier.", "from the edges of amorphous In₃GaZn₂O₈, eV": {"over_valence": 1.26, "under_conduction": 1.01}, "from the edges of amorphous Al₂O₃, eV": {"over_valence": 1.09, "under_conduction": 4.35}, "at the fixed atoms of charge −1": {"vertical_level_eV": 3.02, "relaxation_energy_eV": 1.76}, "eV in a cell of twice the area": 1.21}}], "U = E(q+1) + E(q−1) − 2E(q), in eV, by q": {"0": {"HSE06": 1.01, "HISS": 1.26, "TASK": 0.49, "r²SCAN": 0.57}, "−1": {"HSE06": -1.13, "HISS": -1.38, "TASK": -0.54, "r²SCAN": -0.58}}, "charge_states": [{"charge": "+1", "formation_energy_eV": {"HSE06": -0.43, "HISS": -1.0, "r²SCAN": 0.39}, "in_HSE06": {"net_spin_moment_mu_B": 1, "atoms": [{"atom": "O271", "bonds_angstrom": {"O84": 1.298, "Zn59": 2.073, "In14": 2.321}, "bond_angles_degrees": [102.1, 117.1, 120.2], "iao_charge": -0.32}, {"atom": "O84", "bonds_angstrom": {"O271": 1.298, "Ga7": 2.298}, "bond_angles_degrees": [124.2], "iao_charge": -0.17, "iao_charge_in_the_clean_stack": -0.94}, {"atom": "In14", "bonds_angstrom": {"O138": 2.055, "O264": 2.073, "O260": 2.208, "O115": 2.219, "O271": 2.321, "O225": 2.399}, "iao_charge": 1.25, "iao_charge_in_the_clean_stack": 1.23}, {"atom": "In31", "bonds_angstrom": {"O130": 1.971, "O70": 2.019, "O112": 2.11, "O206": 2.183}, "bond_angles_degrees": [86.3, 96.0, 101.8, 103.2, 104.4, 156.6], "iao_charge": 1.25, "iao_charge_in_the_clean_stack": 1.25}, {"atom": "O117", "bonds_angstrom": {"Ga8": 1.863, "Ga7": 1.916, "In25": 2.204}, "bond_angles_degrees": [101.1, 110.5, 115.4], "iao_charge": -0.79, "iao_charge_in_the_clean_stack": -0.82}, {"atom": "Zn44", "bonds_angstrom": {"O193": 1.882, "O138": 1.914, "O74": 2.107, "O104": 2.134}, "bond_angles_degrees": [86.4, 88.7, 97.6, 106.9, 107.8, 150.9], "iao_charge": 1.51, "iao_charge_in_the_clean_stack": 1.52}, {"atom": "O264", "bonds_angstrom": {"Al178": 1.764, "In14": 2.073, "Ga11": 2.12}, "bond_angles_degrees": [89.4, 107.9, 160.2], "iao_charge": -0.91, "iao_charge_in_the_clean_stack": -1.0}, {"atom": "Zn59", "bonds_angstrom": {"O112": 1.877, "O266": 1.96, "O241": 2.021, "O271": 2.073}, "bond_angles_degrees": [85.4, 97.7, 99.0, 118.3, 126.5, 132.2], "iao_charge": 1.52, "iao_charge_in_the_clean_stack": 1.52}], "new_bonds_angstrom": {"Ga7–O117": 1.92, "Ga11–O264": 2.12, "In14–O225": 2.4, "In14–O271": 2.32, "Zn44–O104": 2.13, "Zn59–O271": 2.07, "O84–O271": 1.3}, "broken_bonds_angstrom": {"In14–O84": 3.13, "In31–O117": 3.24, "Zn44–O264": 2.63, "Zn59–O84": 2.67}, "largest_move_of_a_host_atom_angstrom": {"within 5 Å": 0.98, "beyond": 0.46}, "hirshfeld_spins": {"O84": 0.53, "O271": 0.38}, "hyperfine_couplings_MHz": [{"atom": "O84", "isotope": "O-17", "isotropic": -51.8, "principal_values": [-250.4, 45.6, 49.5]}, {"atom": "O271", "isotope": "O-17", "isotropic": -43.2, "principal_values": [-189.5, 27.3, 32.7]}, {"atom": "O102", "isotope": "O-17", "isotropic": -11.8, "principal_values": [-20.6, -7.5, -7.4]}, {"atom": "O138", "isotope": "O-17", "isotropic": -10.0, "principal_values": [-18.2, -6.0, -5.7]}], "localised_orbitals": [{"eV": -0.24, "spin": "down", "filling": 1.0, "share_on_the_near_atoms": 0.7, "largest_shares": {"O84": 0.31, "O271": 0.23, "O242": 0.06}}, {"eV": 2.8, "spin": "down", "filling": 0.0, "share_on_the_near_atoms": 0.84, "largest_shares": {"O84": 0.43, "O271": 0.31}}], "included_correction_for_periodic_images_eV": 0.05, "near_atoms_angstrom": {"O271": [-0.25, -0.48, -0.05], "O84": [0.85, -0.03, -0.57], "In14": [-1.56, 1.03, 1.12], "Zn59": [-1.06, -1.55, -1.64], "O225": [0.58, 2.1, 1.3], "O138": [-2.37, 0.84, -0.75], "Ga7": [1.67, 2.09, -0.22], "O113": [1.51, -0.48, 2.22], "Al182": [0.27, -1.79, 2.39], "O102": [1.18, 1.99, -2.04], "O62": [-1.41, -2.14, 1.8], "Al146": [1.1, 1.18, 2.77], "O241": [-0.26, -0.5, -3.17], "O115": [-0.59, 0.71, 3.09], "O119": [3.09, 0.97, 0.27], "Al169": [3.06, -0.51, 1.29], "Ga2": [1.38, 0.42, -3.06], "O112": [-0.72, -3.27, -0.97], "O260": [-3.01, -0.05, 2.39], "O266": [-2.78, -1.21, -2.51], "O264": [-2.27, 2.98, 1.22], "Zn44": [-2.95, 2.58, -1.29], "O117": [1.7, 4.0, -0.06], "O130": [2.23, -3.95, -1.06], "In25": [0.54, 4.3, 1.79], "O104": [-2.62, 2.36, -3.38], "In31": [0.59, -4.6, -1.95], "Al178": [-2.48, 3.4, 2.92], "O74": [-4.87, 1.78, -1.65], "O193": [-3.15, 4.42, -0.95], "O206": [0.81, -3.77, -3.95], "Ga11": [-2.61, 5.01, 0.7], "O70": [-0.65, 5.04, -2.78], "Ga8": [3.4, 4.76, 0.1]}}, "change of HSE06's formation energy in a cell of twice the area, eV": -0.09, "higher_forms_without_the_electronic_search": {"HSE06": [{"eV_higher": 0.12, "net_spin_moment_mu_B": 1, "new_bonds_angstrom": {"Ga7–O117": 1.89, "Ga11–O264": 2.07, "In14–O225": 2.4, "In14–O271": 2.25, "Zn44–O104": 2.07, "Zn59–O138": 2.27, "O84–O271": 1.31, "O134–Al171": 2.06, "Al182–O271": 2.01}, "broken_bonds_angstrom": {"Ga7–O84": 3.04, "In14–O84": 3.1, "In21–O72": 2.82, "In31–O117": 3.39, "Zn44–O264": 2.69, "O134–Al179": 2.52}}], "r²SCAN": [{"eV_higher": 0.16, "net_spin_moment_mu_B": 1, "new_bonds_angstrom": {"Ga7–O117": 1.91, "Ga11–O264": 2.06, "In14–O271": 2.23, "Zn44–O104": 2.1, "O84–O271": 1.33, "O134–Al171": 2.13, "Al182–O271": 2.01}, "broken_bonds_angstrom": {"Ga7–O84": 3.2, "In14–O84": 3.14, "Ga18–O129": 2.61, "In31–O117": 3.04, "Zn44–O264": 2.66, "O134–Al179": 2.39}}, {"eV_higher": 0.23, "net_spin_moment_mu_B": 1, "new_bonds_angstrom": {"Ga7–O117": 1.96, "Ga7–O271": 2.21, "In14–O271": 2.25, "O84–O271": 1.31}, "broken_bonds_angstrom": {"Ga7–O84": 3.07, "In14–O84": 3.21, "In31–O117": 2.92}}, {"eV_higher": 1.34, "net_spin_moment_mu_B": 1, "new_bonds_angstrom": {"O105–O271": 1.46, "O117–Al149": 2.04, "Al149–O271": 1.85, "Al169–O271": 1.76}, "broken_bonds_angstrom": {"O105–Al149": 2.76, "O105–Al169": 2.34}}]}}, {"charge": "0", "formation_energy_eV": {"HSE06": 0.95, "HISS": 0.85, "r²SCAN": 0.89}, "in_HSE06": {"net_spin_moment_mu_B": 0, "atoms": [{"atom": "O271", "bonds_angstrom": {"Ga7": 1.862, "Zn59": 1.949, "In14": 2.138}, "bond_angles_degrees": [101.3, 103.4, 127.6], "iao_charge": -0.95}, {"atom": "Ga7", "bonds_angstrom": {"O119": 1.852, "O271": 1.862, "O102": 1.871, "O225": 1.871}, "bond_angles_degrees": [94.2, 102.3, 105.6, 111.3, 111.6, 130.3], "iao_charge": 1.13, "iao_charge_in_the_clean_stack": 1.14}, {"atom": "O84", "bonds_angstrom": {"O112": 1.449, "Al179": 1.787, "Zn59": 2.005}, "bond_angles_degrees": [104.7, 119.3, 133.7], "iao_charge": -0.59, "iao_charge_in_the_clean_stack": -0.94}, {"atom": "In14", "bonds_angstrom": {"O138": 2.074, "O264": 2.081, "O271": 2.138, "O260": 2.204, "O115": 2.231}, "iao_charge": 1.23, "iao_charge_in_the_clean_stack": 1.23}, {"atom": "Zn44", "bonds_angstrom": {"O193": 1.887, "O138": 1.942, "O104": 2.108, "O74": 2.131}, "bond_angles_degrees": [87.6, 87.8, 96.3, 108.3, 110.4, 149.0], "iao_charge": 1.52, "iao_charge_in_the_clean_stack": 1.52}, {"atom": "O264", "bonds_angstrom": {"Al178": 1.762, "In14": 2.081, "Ga11": 2.121}, "bond_angles_degrees": [88.0, 109.4, 162.1], "iao_charge": -0.91, "iao_charge_in_the_clean_stack": -1.0}, {"atom": "Zn59", "bonds_angstrom": {"O271": 1.949, "O84": 2.005, "O241": 2.025, "O266": 2.096}, "bond_angles_degrees": [81.5, 94.7, 103.1, 109.1, 120.0, 149.9], "iao_charge": 1.54, "iao_charge_in_the_clean_stack": 1.52}, {"atom": "O112", "bonds_angstrom": {"O84": 1.449, "In31": 2.184, "Zn43": 2.287}, "bond_angles_degrees": [98.6, 112.9, 139.7], "iao_charge": -0.56, "iao_charge_in_the_clean_stack": -1.02}], "new_bonds_angstrom": {"Ga7–O271": 1.86, "Ga11–O264": 2.12, "In14–O271": 2.14, "In31–O218": 2.34, "Zn43–O112": 2.29, "Zn44–O104": 2.11, "Zn59–O271": 1.95, "O84–O112": 1.45, "O84–Al179": 1.79, "O134–Al171": 2.08}, "broken_bonds_angstrom": {"Ga7–O84": 4.78, "In14–O84": 4.27, "Zn44–O264": 2.7, "Zn59–O112": 2.99, "O112–Al179": 2.57, "O134–Al179": 2.54}, "largest_move_of_a_host_atom_angstrom": {"within 5 Å": 2.99, "beyond": 0.6}, "localised_orbitals": [{"eV": 0.19, "spin": "both", "filling": 1.0, "share_on_the_near_atoms": 0.3, "largest_shares": {"O112": 0.36, "O84": 0.29, "O70": 0.07}}], "included_correction_for_periodic_images_eV": -0.01, "near_atoms_angstrom": {"O271": [0.0, 0.0, 0.0], "Ga7": [1.28, 1.33, -0.24], "Zn59": [-1.02, -0.93, -1.38], "In14": [-1.56, 1.0, 1.07], "O138": [-2.45, 0.81, -0.8], "O225": [0.79, 2.28, 1.3], "O113": [1.53, -0.43, 2.31], "O102": [1.17, 1.81, -2.04], "Al182": [0.29, -1.72, 2.46], "O119": [2.98, 0.73, 0.19], "O84": [-1.02, -2.83, -0.73], "O62": [-1.4, -2.13, 1.89], "O115": [-0.58, 0.8, 3.06], "O241": [-0.24, -0.49, -3.19], "Al146": [1.12, 1.28, 2.76], "Al169": [3.07, -0.58, 1.39], "Ga2": [1.42, 0.35, -3.21], "O260": [-3.01, -0.01, 2.38], "O264": [-2.21, 2.97, 1.21], "O266": [-2.76, -1.14, -2.52], "Al179": [-1.42, -3.6, 0.83], "Zn44": [-3.01, 2.59, -1.34], "O112": [-1.08, -3.91, -1.7], "O104": [-2.66, 2.32, -3.4], "Al178": [-2.42, 3.4, 2.91], "In31": [0.79, -5.04, -1.81], "O74": [-4.96, 1.79, -1.64], "O193": [-3.18, 4.43, -0.94], "Ga11": [-2.67, 4.98, 0.73], "Zn43": [-2.51, 5.46, -2.41]}}, "change of HSE06's formation energy in a cell of twice the area, eV": 0.06, "higher_forms_without_the_electronic_search": {"HSE06": [{"eV_higher": 0.06, "net_spin_moment_mu_B": 0, "new_bonds_angstrom": {"Ga7–O271": 1.92, "Ga11–O264": 2.08, "Zn44–O104": 2.13, "Zn59–O271": 2.11, "O84–Al182": 1.98, "O84–O271": 1.45, "O134–Al171": 2.05}, "broken_bonds_angstrom": {"Ga7–O84": 2.91, "Zn44–O264": 2.65, "Zn59–O84": 2.3, "O134–Al179": 2.63}}], "r²SCAN": [{"eV_higher": 0.07, "net_spin_moment_mu_B": 0, "new_bonds_angstrom": {"Ga7–O117": 2.02, "Ga7–O271": 2.13, "Ga11–O264": 2.12, "In14–O225": 2.35, "Zn44–O104": 2.14, "Zn59–O138": 2.3, "Zn59–O271": 2.16, "O84–Al182": 2.0, "O84–O271": 1.51, "O134–Al171": 2.1}, "broken_bonds_angstrom": {"Ga7–O84": 3.24, "Ga18–O129": 2.64, "In31–O117": 3.46, "Zn44–O264": 2.56}}, {"eV_higher": 0.29, "net_spin_moment_mu_B": 0, "new_bonds_angstrom": {"Ga2–O84": 1.92, "Ga7–O117": 1.98, "Ga7–O271": 2.05, "Ga11–O264": 2.17, "In14–O271": 2.12, "In39–O72": 2.18, "Zn44–O104": 2.13, "O84–O271": 1.46}, "broken_bonds_angstrom": {"Ga2–O72": 3.21, "In6–O224": 2.86, "Ga7–O84": 3.03, "In14–O84": 3.13, "In31–O117": 2.77, "Zn41–O132": 2.71, "Zn44–O264": 2.59}}, {"eV_higher": 0.39, "net_spin_moment_mu_B": 0, "new_bonds_angstrom": {"Ga7–O271": 1.91, "Ga11–O264": 2.07, "In14–O271": 2.14, "Zn44–O104": 2.14, "O84–Al182": 2.12, "O84–O271": 1.46, "O134–Al171": 2.06}, "broken_bonds_angstrom": {"Ga7–O84": 3.02, "In14–O84": 3.05, "Zn44–O264": 2.61, "O134–Al179": 2.65}}, {"eV_higher": 0.79, "net_spin_moment_mu_B": 0, "new_bonds_angstrom": {"In40–O271": 2.3, "O105–Al153": 2.02, "O119–O271": 1.55, "Al170–O222": 2.25}, "broken_bonds_angstrom": {"In40–O105": 3.13, "O97–Al187": 2.48, "Al165–O222": 2.74}}, {"eV_higher": 0.95, "net_spin_moment_mu_B": 0, "new_bonds_angstrom": {"O105–O271": 1.5, "O117–Al149": 2.03, "Al149–O271": 1.8, "Al169–O271": 1.75}, "broken_bonds_angstrom": {"O105–Al149": 2.84}}]}}, {"charge": "−1", "formation_energy_eV": {"HSE06": 3.33, "HISS": 3.97, "r²SCAN": 1.95}, "in_HSE06": {"net_spin_moment_mu_B": 1, "atoms": [{"atom": "O271", "bonds_angstrom": {"Ga2": 1.972, "Zn59": 2.145, "In40": 2.148}, "bond_angles_degrees": [91.5, 122.3, 138.6], "iao_charge": -0.71}, {"atom": "O90", "bonds_angstrom": {"Ga2": 1.886, "Zn41": 2.022, "Zn54": 2.164}, "bond_angles_degrees": [100.2, 112.1, 116.7], "iao_charge": -0.88, "iao_charge_in_the_clean_stack": -0.95}, {"atom": "In40", "bonds_angstrom": {"O271": 2.148, "O130": 2.149, "O246": 2.154, "O103": 2.162, "O78": 2.173, "O105": 2.276}, "iao_charge": 1.26, "iao_charge_in_the_clean_stack": 1.28}, {"atom": "Zn59", "bonds_angstrom": {"O112": 1.905, "O84": 1.943, "O241": 2.045, "O271": 2.145}, "bond_angles_degrees": [79.3, 90.2, 107.7, 116.7, 122.6, 128.9], "iao_charge": 1.52, "iao_charge_in_the_clean_stack": 1.52}, {"atom": "O266", "bonds_angstrom": {"In6": 2.007, "In3": 2.075, "In38": 2.098}, "bond_angles_degrees": [98.8, 102.1, 117.5], "iao_charge": -0.82, "iao_charge_in_the_clean_stack": -0.89}], "new_bonds_angstrom": {"Ga2–O271": 1.97, "In40–O271": 2.15, "Zn54–O90": 2.16, "Zn59–O271": 2.14, "O134–Al171": 2.12}, "broken_bonds_angstrom": {"In40–O90": 3.06, "Zn59–O266": 3.12}, "largest_move_of_a_host_atom_angstrom": {"within 5 Å": 1.17, "beyond": 0.15}, "hirshfeld_spins": {"O271": 0.51, "O90": 0.4}, "hyperfine_couplings_MHz": [{"atom": "O271", "isotope": "O-17", "isotropic": -47.7, "principal_values": [-222.6, 39.1, 40.5]}, {"atom": "O90", "isotope": "O-17", "isotropic": -56.3, "principal_values": [-198.1, 14.1, 15.2]}, {"atom": "O248", "isotope": "O-17", "isotropic": -16.0, "principal_values": [-31.9, -8.1, -7.9]}, {"atom": "Zn59", "isotope": "Zn-67", "isotropic": -8.2, "principal_values": [-9.5, -8.6, -6.6]}], "localised_orbitals": [{"eV": 2.66, "spin": "down", "filling": 0.0, "share_on_the_near_atoms": 0.84, "largest_shares": {"O271": 0.44, "O90": 0.33}}], "included_correction_for_periodic_images_eV": 0.08, "near_atoms_angstrom": {"O84": [0.12, -0.09, 0.0], "Ga7": [1.34, 1.28, -0.29], "In14": [-1.53, 0.77, 0.94], "Zn59": [0.05, -1.44, -1.4], "O225": [0.82, 2.23, 1.25], "O138": [-2.44, 0.84, -0.94], "O113": [1.58, -0.48, 2.36], "O271": [2.08, -0.99, -1.94], "O102": [1.24, 1.81, -2.08], "Al182": [0.33, -1.74, 2.48], "O62": [-1.32, -2.08, 1.82], "O119": [3.01, 0.67, 0.26], "O115": [-0.56, 0.74, 3.02], "Al146": [1.13, 1.24, 2.71], "O241": [-0.23, -0.48, -3.18], "O112": [-0.51, -3.18, -0.88], "Al169": [3.11, -0.64, 1.45], "Ga2": [1.49, 0.31, -3.29], "O105": [3.25, -2.1, 0.58], "O266": [-2.84, -1.2, -2.54], "In38": [-2.12, 0.48, -3.58], "In3": [-4.22, -0.25, -1.32], "O130": [2.23, -3.83, -0.98], "In40": [3.68, -2.39, -1.64], "O90": [2.71, -0.87, -4.11], "In6": [-4.0, -2.48, -3.56], "O103": [5.34, -1.32, -2.53], "Zn41": [4.62, -0.22, -3.95], "O246": [5.26, -3.55, -0.73], "O78": [4.07, -3.91, -3.15], "Zn54": [2.56, -1.09, -6.26]}}, "change of HSE06's formation energy in a cell of twice the area, eV": 0.03, "higher_forms_without_the_electronic_search": {"HSE06": [{"eV_higher": 0.07, "net_spin_moment_mu_B": 1, "new_bonds_angstrom": {"Ga2–O271": 1.97, "In40–O271": 2.13, "Zn54–O90": 2.27, "Zn59–O271": 2.16, "O105–Al153": 2.05}, "broken_bonds_angstrom": {"In40–O90": 2.82, "In40–O105": 3.05, "Zn59–O266": 3.15}}], "r²SCAN": [{"eV_higher": 0.04, "net_spin_moment_mu_B": 1, "new_bonds_angstrom": {"Ga2–O271": 1.96, "In38–O138": 2.47, "In40–O271": 2.14, "Zn54–O90": 2.15, "Zn59–O271": 2.1, "O105–Al153": 2.03, "Al170–O222": 2.25}, "broken_bonds_angstrom": {"In40–O90": 2.87, "In40–O105": 3.08, "Zn59–O266": 3.16, "O97–Al187": 2.49, "Al165–O222": 2.74}}, {"eV_higher": 0.07, "net_spin_moment_mu_B": 1, "new_bonds_angstrom": {"Ga2–O271": 1.86, "Ga7–O271": 2.0, "In38–O138": 2.36, "In40–O271": 2.12, "Zn54–O90": 2.08, "O105–Al153": 1.98, "Al163–O254": 2.28, "Al170–O222": 2.19}, "broken_bonds_angstrom": {"Ga18–O129": 2.68, "In38–O132": 2.79, "In40–O105": 3.36, "Zn41–O81": 2.57, "O97–Al187": 2.54, "Al165–O222": 2.79}}, {"eV_higher": 0.21, "net_spin_moment_mu_B": 1, "new_bonds_angstrom": {"In38–O138": 2.37, "In40–O271": 2.14, "Zn59–O271": 2.04, "O105–Al153": 1.89, "Al149–O271": 2.02, "Al170–O222": 2.21}, "broken_bonds_angstrom": {"In38–O132": 2.73, "In40–O105": 3.29, "Zn59–O266": 3.12, "O97–Al187": 2.54, "Al165–O222": 2.78}}]}}, {"charge": "−2", "formation_energy_eV": {"HSE06": 4.59, "HISS": 5.71, "r²SCAN": 2.44}, "in_HSE06": {"net_spin_moment_mu_B": 0, "atoms": [{"atom": "O271", "bonds_angstrom": {"Ga2": 1.888, "Ga7": 1.935, "In40": 2.103}, "bond_angles_degrees": [97.9, 114.1, 147.1], "iao_charge": -0.81}, {"atom": "Ga7", "bonds_angstrom": {"O84": 1.858, "O119": 1.877, "O102": 1.917, "O271": 1.935}, "bond_angles_degrees": [83.3, 86.8, 102.0, 113.3, 114.9, 131.8], "iao_charge": 1.1, "iao_charge_in_the_clean_stack": 1.14}, {"atom": "O225", "bonds_angstrom": {"Al146": 1.789, "In25": 2.193, "In14": 2.401}, "bond_angles_degrees": [90.3, 110.6, 114.5], "iao_charge": -0.85, "iao_charge_in_the_clean_stack": -0.83}, {"atom": "In40", "bonds_angstrom": {"O271": 2.103, "O78": 2.123, "O130": 2.133, "O103": 2.207, "O246": 2.234}, "iao_charge": 1.24, "iao_charge_in_the_clean_stack": 1.28}, {"atom": "O90", "bonds_angstrom": {"Ga2": 1.947, "Zn54": 2.001, "Zn41": 2.031}, "bond_angles_degrees": [99.4, 104.5, 114.2], "iao_charge": -1.09, "iao_charge_in_the_clean_stack": -0.95}, {"atom": "O105", "bonds_angstrom": {"Al169": 1.739, "Al149": 1.744, "Al153": 1.994}, "bond_angles_degrees": [92.3, 118.9, 124.9], "iao_charge": -0.91, "iao_charge_in_the_clean_stack": -0.91}, {"atom": "O134", "bonds_angstrom": {"Al149": 1.782, "Al182": 1.788, "Al171": 2.113}, "bond_angles_degrees": [89.7, 112.8, 126.3], "iao_charge": -0.89, "iao_charge_in_the_clean_stack": -0.89}, {"atom": "Al179", "bonds_angstrom": {"O112": 1.747, "O106": 1.799, "O216": 1.807, "O62": 1.809}, "bond_angles_degrees": [90.0, 99.4, 105.0, 110.4, 114.4, 132.7], "iao_charge": 1.28, "iao_charge_in_the_clean_stack": 1.27}], "new_bonds_angstrom": {"Ga2–O271": 1.89, "Ga7–O271": 1.93, "In14–O225": 2.4, "In40–O271": 2.1, "Zn54–O90": 2.0, "O105–Al153": 1.99, "O134–Al171": 2.11, "Al163–O254": 2.29}, "broken_bonds_angstrom": {"Ga7–O225": 2.32, "In40–O90": 2.59, "In40–O105": 3.27, "O134–Al179": 2.55}, "largest_move_of_a_host_atom_angstrom": {"within 5 Å": 1.27, "beyond": 0.46}, "included_correction_for_periodic_images_eV": 0.38, "near_atoms_angstrom": {"O84": [0.02, -0.25, 0.03], "Ga7": [1.46, 0.79, -0.51], "In14": [-1.39, 1.0, 0.99], "Zn59": [-0.81, -1.28, -1.41], "O225": [0.68, 2.19, 1.16], "O138": [-2.43, 0.85, -0.82], "O113": [1.49, -0.48, 2.47], "O271": [2.38, -0.41, -1.73], "O102": [1.12, 1.79, -2.11], "Al182": [0.27, -1.78, 2.47], "O119": [2.98, 0.67, 0.58], "Al146": [1.08, 1.29, 2.66], "O62": [-1.4, -2.15, 1.86], "O115": [-0.61, 0.84, 3.04], "O241": [-0.17, -0.51, -3.18], "O112": [-0.77, -3.14, -0.89], "Al169": [3.13, -0.58, 1.79], "Ga2": [1.61, 0.22, -3.34], "O134": [0.94, -3.28, 1.76], "Al179": [-1.37, -3.54, 0.7], "O130": [2.13, -3.35, -0.9], "Al149": [2.44, -3.43, 0.81], "O105": [3.56, -2.2, 1.33], "In40": [3.55, -2.14, -1.95], "In25": [0.47, 4.34, 1.59], "O216": [-3.14, -3.91, 0.64], "O90": [2.78, -1.09, -4.18], "O106": [-1.01, -5.29, 0.91], "Al171": [1.11, -4.1, 3.7], "Al153": [4.6, -2.49, 3.0], "O246": [5.07, -3.27, -0.76], "Zn41": [4.63, -0.27, -4.05], "O103": [5.45, -1.26, -2.62], "O78": [3.98, -3.82, -3.17], "Zn54": [2.6, -1.18, -6.17]}}, "change of HSE06's formation energy in a cell of twice the area, eV": -0.02, "higher_forms_without_the_electronic_search": {"HSE06": [{"eV_higher": 0.03, "net_spin_moment_mu_B": 0, "new_bonds_angstrom": {"Ga2–O271": 1.93, "Ga7–O271": 2.17, "In40–O271": 2.12, "Zn43–O104": 2.2, "Zn54–O90": 2.03, "Zn59–O271": 2.1, "O105–Al153": 1.98}, "broken_bonds_angstrom": {"In40–O90": 2.57, "In40–O105": 3.3, "Zn43–O85": 2.62, "Zn47–O240": 2.59, "Zn59–O266": 3.18}}], "r²SCAN": [{"eV_higher": 0.05, "net_spin_moment_mu_B": 0, "new_bonds_angstrom": {"Ga2–O271": 1.94, "Ga7–O271": 2.13, "In40–O271": 2.15, "Zn54–O90": 2.05, "Zn59–O271": 2.11, "O105–Al153": 1.97, "Al170–O222": 2.28}, "broken_bonds_angstrom": {"Ga18–O129": 2.68, "In40–O105": 3.37, "Zn59–O266": 3.11, "O97–Al187": 2.49, "Al165–O222": 2.73}}, {"eV_higher": 0.18, "net_spin_moment_mu_B": 0, "new_bonds_angstrom": {"Ga2–O271": 1.94, "Ga7–O271": 2.1, "Ga11–O264": 2.28, "In40–O271": 2.17, "Zn44–O104": 2.22, "Zn54–O90": 1.97, "Zn59–O271": 2.13, "O134–Al171": 2.03}, "broken_bonds_angstrom": {"Ga18–O129": 2.71, "In40–O90": 3.01, "Zn44–O264": 2.41, "Zn59–O266": 3.09, "O134–Al179": 2.53}}, {"eV_higher": 0.55, "net_spin_moment_mu_B": 0, "new_bonds_angstrom": {"In38–O138": 2.29, "In40–O271": 2.17, "Zn59–O271": 2.01, "O105–Al153": 1.81, "Al149–O271": 1.96, "Al169–O271": 2.01, "Al170–O222": 2.2}, "broken_bonds_angstrom": {"In38–O132": 2.89, "In40–O105": 3.16, "Zn59–O266": 3.46, "O97–Al187": 2.56, "Al165–O222": 2.79}}]}}], "charges_tried_and_not_held": {"HSE06": {"+2": "the charge or a change of bonds went elsewhere in the stack"}}, "agreement_of_the_functionals": {"formation_energies_of_one_sign": "3 of 4"}, "run_times": ["r²SCAN relaxation in our DFT code, 24 runs (270 to 271 atoms): 64 to 1,483 s each on 16 vCPUs (AMD EPYC, Intel Xeon, Intel Xeon 6975P-C).", "search of the defect's forms with the learned potential PET-MAD, 2 runs (271 atoms): 395 to 507 s each on 16 vCPUs (AMD EPYC).", "r²SCAN single point with a search for lower states in our DFT code (270 atoms): 129 s on 16 vCPUs (AMD EPYC).", "r²SCAN rough single points on the proposed forms in our DFT code, 5 runs (271 atoms): 95 to 195 s each on 16 vCPUs (AMD EPYC, Intel Xeon 6975P-C).", "relaxations with a learned potential, and not DFT, 9 runs (271 atoms): 5 to 23 s each on one shared H100.", "r²SCAN relaxation in our DFT code, 21 runs (270 to 271 atoms): 14 to 39 s each on one H100.", "r²SCAN single point with a search for lower states in our DFT code, 5 runs (271 atoms): 13 to 21 s each on one H100.", "HSE06 relaxation in our DFT code, 2 runs (270 to 540 atoms): 25 to 32 s each on one H200.", "HSE06 single point with a search for lower states in our DFT code (270 atoms): 598 s on 32 vCPUs (AMD EPYC).", "HSE06 relaxation in our DFT code, 14 runs (271 to 541 atoms): 19 to 124 s each on one H100.", "HSE06 single point with a search for lower states in our DFT code, 7 runs (271 atoms): 38 to 242 s each on one H100.", "HISS single point with a search for lower states in our DFT code, 4 runs (271 atoms): 54 to 100 s each on one H100.", "HISS single point with a search for lower states in our DFT code (270 atoms): 909 s on 32 vCPUs (Intel Xeon).", "TASK single point with a search for lower states in our DFT code, 4 runs (271 atoms): 12 to 17 s each on one H100.", "TASK single point with a search for lower states in our DFT code (270 atoms): 136 s on 16 vCPUs (AMD EPYC)."]}